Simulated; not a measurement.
{"material": "amorphous Al₀.₇Ge₀.₃O₁.₆₅ on Ge", "family": "amorphous insulators on silicon, germanium and other cubic channels", "design": {"channel": "Ge", "host": "Al", "guest": "Ge", "share": 0.3, "nitrogen": 0}, "what": "one periodic stack of amorphous Al₀.₇Ge₀.₃O₁.₆₅ and Ge(001), with two interfaces", "formula": "Al40Ge105O110", "method": "A stack is periodic, with two abrupt interfaces on Ge(001), and has no native oxide, interlayer, hydrogen or fixed charge. The insulator has just enough extra anions to take the electrons of the faces' cut bonds. The insulator was melted and quenched between the faces by the learned potential PET-MAD, with every mass set to 25 u, under restraints that keep the channel whole, its back bonds free of anions, the anions apart and the film unpolarised. Then r²SCAN relaxed it for up to about eight steps at one k-point, with the channel's inner planes held, and lined up the two sides by the potentials at their atoms. The insulator's edges are medians over 5 cells of the glass alone, which PET-MAD quenched and r²SCAN relaxed. They are from PBE0 with 1/ε∞ of exact exchange, in one snapshot of PET-MAD's zero-point and 300 K vibrations. The channel's edges are HSE06's at r²SCAN's lattice, with the valence edge raised as spin–orbit coupling raises r²SCAN's. The code is our DFT code, but for the channel's lattice and spin–orbit shift and the glass's ε∞, which are VASP's.", "check_against_measurements": {"summary": "This method failed its check, against internal photoemission from one group on 12 channels and photoemission from seven groups on silicon. Between channels, a change in the insulator's conduction edge over the channel's valence edge was 0.68 eV off (root mean square), where 0.5 was allowed and predicting no change gives 0.70. A change of insulator was 0.69 eV off for electrons, against 0.64, and 0.87 for holes, against 0.92. Without silica, both were about twice as far off as predicting no change. Against internal photoemission, the conduction edges of insulators other than silica lay 0.5 eV too low on silicon, on average, and 0.5 eV too high on germanium. Barriers for holes were 0.7 eV too high on average, and Al₂O₃'s and HfO₂'s on silicon 0.9 to 2.3 eV too high. Nine of the alloy channels weren't compared, SiGe among them. The channel's gap, which the barrier for electrons subtracts, is unchecked, as are the density, the permittivity and the bonds.", "properties": {}}, "caveats": ["The potential feels no long-range field, and it sets where the ions near the interface end up, and so the interface's dipole. Melting eight pairs again in r²SCAN moved their mean barriers by up to 0.7 eV, and the standard errors leave that out.", "A stack has a gap if r²SCAN gives it over 0.3 eV at its one k-point. The others are averaged in, and the mean is unsound if they are the majority.", "By our own rule, a cell is partly crystallised if its cations' strongest Bragg peak is over half a perfect crystal's. Glassy ones have 0.15 to 0.4 of it, and some lie between.", "The hybrid's gaps of these glasses can miss those of real films by about 2 eV either way. Silica's is 9.9 eV against a measured 8.9 (Afanas'ev and Stesmans, 2000)."], "against_photoemission": "This very pair wasn't compared. In the check's Al₂O₃ on Ge, the insulator's conduction edge over the channel's valence edge is 0.58 eV above one group's measured value, and the barrier for holes is 0.48 eV above what follows from that group's gap of the insulator. This design may miss by another amount.", "this_stack": {"electron_barrier_ev": 2.626, "hole_barrier_ev": 3.411, "r2scan_gap_at_one_k_point_ev": 0.92}, "mean_of_all_stacks": {"electron_barrier_ev": 2.532, "hole_barrier_ev": 3.505, "percent_with_a_gap": 80.0}, "partly_crystallised": false, "strongest_bragg_peak_of_the_cations": 0.249, "mean_atom_of_the_channel_faces": {"bonds_to_insulator_anions": 2.0, "bonds_to_insulator_cations": 0.062, "bonds_along_the_face": 0.0, "share_with_under_four_bonds": 0.0}, "largest_force_left_ev_angstrom": 0.133, "quench_ps": 14.1, "structure_from_learned_potential": {"lattice_angstrom": [[11.361, 0.0, 0.0], [0.0, 11.361, 0.0], [0.0, 0.0, 33.82]], "sites_fractional": [["Ge", 0.9822, 0.001, 0.4268], ["Ge", 0.2635, 0.2406, 0.4177], ["Ge", 0.0145, 0.5154, 0.4161], ["Ge", 0.2192, 0.7247, 0.4283], ["Ge", 0.5187, 0.0078, 0.4125], ["Ge", 0.7152, 0.2216, 0.4202], ["Ge", 0.5132, 0.5086, 0.4237], ["Ge", 0.7789, 0.7719, 0.417], ["Ge", 0.1355, 0.3759, 0.3794], ["Ge", 0.3806, 0.122, 0.374], ["Ge", 0.1214, 0.8753, 0.3846], ["Ge", 0.3722, 0.6293, 0.3838], ["Ge", 0.6178, 0.3717, 0.3792], ["Ge", 0.8756, 0.1329, 0.3802], ["Ge", 0.6336, 0.8721, 0.3746], ["Ge", 0.8868, 0.6304, 0.3741], ["Ge", 0.0042, 0.2548, 0.3378], ["Ge", 0.2458, 0.9961, 0.338], ["Ge", 0.0064, 0.7594, 0.3353], ["Ge", 0.2548, 0.5038, 0.3377], ["Ge", 0.5004, 0.2513, 0.3346], ["Ge", 0.7568, 0.0035, 0.3359], ["Ge", 0.498, 0.7472, 0.3376], ["Ge", 0.749, 0.4999, 0.3379], ["Ge", 0.125, 0.125, 0.2939], ["Ge", 0.375, 0.375, 0.2939], ["Ge", 0.125, 0.625, 0.2939], ["Ge", 0.375, 0.875, 0.2939], ["Ge", 0.625, 0.125, 0.2939], ["Ge", 0.875, 0.375, 0.2939], ["Ge", 0.625, 0.625, 0.2939], ["Ge", 0.875, 0.875, 0.2939], ["Ge", 0.0, 0.0, 0.2519], ["Ge", 0.25, 0.25, 0.2519], ["Ge", 0.0, 0.5, 0.2519], ["Ge", 0.25, 0.75, 0.2519], ["Ge", 0.5, 0.0, 0.2519], ["Ge", 0.75, 0.25, 0.2519], ["Ge", 0.5, 0.5, 0.2519], ["Ge", 0.75, 0.75, 0.2519], ["Ge", 0.125, 0.375, 0.2099], ["Ge", 0.375, 0.125, 0.2099], ["Ge", 0.125, 0.875, 0.2099], ["Ge", 0.375, 0.625, 0.2099], ["Ge", 0.625, 0.375, 0.2099], ["Ge", 0.875, 0.125, 0.2099], ["Ge", 0.625, 0.875, 0.2099], ["Ge", 0.875, 0.625, 0.2099], ["Ge", 0.0, 0.25, 0.168], ["Ge", 0.25, 0.0, 0.168], ["Ge", 0.0, 0.75, 0.168], ["Ge", 0.25, 0.5, 0.168], ["Ge", 0.5, 0.25, 0.168], ["Ge", 0.75, 0.0, 0.168], ["Ge", 0.5, 0.75, 0.168], ["Ge", 0.75, 0.5, 0.168], ["Ge", 0.125, 0.125, 0.126], ["Ge", 0.375, 0.375, 0.126], ["Ge", 0.125, 0.625, 0.126], ["Ge", 0.375, 0.875, 0.126], ["Ge", 0.625, 0.125, 0.126], ["Ge", 0.875, 0.375, 0.126], ["Ge", 0.625, 0.625, 0.126], ["Ge", 0.875, 0.875, 0.126], ["Ge", 0.0017, 0.0018, 0.0823], ["Ge", 0.2482, 0.2513, 0.081], ["Ge", 0.9962, 0.5065, 0.086], ["Ge", 0.251, 0.7482, 0.0862], ["Ge", 0.4974, 0.005, 0.0821], ["Ge", 0.7497, 0.2524, 0.085], ["Ge", 0.4944, 0.5031, 0.0845], ["Ge", 0.7492, 0.7584, 0.0827], ["Ge", 0.1191, 0.3884, 0.0438], ["Ge", 0.3709, 0.1242, 0.0363], ["Ge", 0.1402, 0.8779, 0.044], ["Ge", 0.3685, 0.6249, 0.0429], ["Ge", 0.616, 0.3749, 0.0455], ["Ge", 0.8757, 0.133, 0.0424], ["Ge", 0.6337, 0.8908, 0.0397], ["Ge", 0.8832, 0.6371, 0.0431], ["Ge", 0.9793, 0.2819, 0.0031], ["Ge", 0.2827, 0.9608, 0.9938], ["Ge", 0.034, 0.7428, 0.0026], ["Ge", 0.2242, 0.5222, 0.9981], ["Ge", 0.5143, 0.2429, 0.9995], ["Ge", 0.7363, 0.0452, 0.9963], ["Ge", 0.4907, 0.7639, 0.0078], ["Ge", 0.7526, 0.5008, 0.0092], ["O", 0.0882, 0.9974, 0.7103], ["O", 0.8304, 0.4878, 0.77], ["O", 0.4131, 0.3977, 0.6283], ["Al", 0.8776, 0.3848, 0.4872], ["O", 0.2518, 0.7736, 0.4756], ["Al", 0.2536, 0.594, 0.5774], ["O", 0.5957, 0.1725, 0.7231], ["O", 0.579, 0.6527, 0.511], ["O", 0.9911, 0.8401, 0.9662], ["Al", 0.0611, 0.685, 0.8541], ["Al", 0.7761, 0.8927, 0.4922], ["O", 0.5452, 0.5942, 0.6386], ["O", 0.1517, 0.6566, 0.9782], ["Al", 0.5647, 0.4327, 0.6405], ["O", 0.1492, 0.1403, 0.434], ["Al", 0.3743, 0.7464, 0.7465], ["O", 0.0077, 0.9803, 0.8989], ["O", 0.8655, 0.2975, 0.5328], ["O", 0.013, 0.3098, 0.4727], ["O", 0.21, 0.7466, 0.5647], ["O", 0.7705, 0.4933, 0.5068], ["O", 0.7465, 0.552, 0.9578], ["O", 1.0, 0.3447, 0.7299], ["O", 0.3112, 0.0638, 0.6796], ["Ge", 0.0781, 0.4231, 0.6261], ["O", 0.7866, 0.3679, 0.9051], ["O", 0.6295, 0.897, 0.5098], ["O", 0.6858, 0.4524, 0.8371], ["O", 0.4597, 0.9145, 0.4478], ["Al", 0.7554, 0.0624, 0.8387], ["Al", 0.3366, 0.9985, 0.9037], ["O", 0.2659, 0.8542, 0.7342], ["O", 0.4298, 0.4842, 0.8363], ["O", 0.7222, 0.8375, 0.7441], ["O", 0.0087, 0.5187, 0.6623], ["Al", 0.5556, 0.4874, 0.8048], ["Al", 0.3451, 0.2096, 0.5084], ["O", 0.619, 0.2054, 0.5393], ["O", 0.19, 0.4442, 0.8127], ["O", 0.7805, 0.2383, 0.6753], ["Ge", 0.6687, 0.7065, 0.6306], ["O", 0.4276, 0.836, 0.5303], ["O", 0.8069, 0.0181, 0.7079], ["Al", 0.1251, 0.9114, 0.7514], ["O", 0.3816, 0.0052, 0.8006], ["O", 0.6423, 0.7434, 0.9062], ["Al", 0.4776, 0.1165, 0.6874], ["O", 0.622, 0.767, 0.5868], ["O", 0.3688, 0.1308, 0.9237], ["Ge", 0.7555, 0.2063, 0.5179], ["O", 0.962, 0.3371, 0.8157], ["O", 0.6153, 0.098, 0.8232], ["O", 0.3459, 0.5988, 0.535], ["O", 0.1639, 0.4798, 0.5892], ["O", 0.6206, 0.1067, 0.4368], ["Ge", 0.6992, 0.1933, 0.6337], ["O", 0.1318, 0.5529, 0.8764], ["O", 0.4059, 0.2674, 0.7011], ["Ge", 0.8975, 0.3528, 0.7675], ["Al", 0.0866, 0.8805, 0.9282], ["O", 0.2272, 0.8899, 0.6484], ["Al", 0.8545, 0.4501, 0.9401], ["Al", 0.0853, 0.9726, 0.849], ["O", 0.6465, 0.5949, 0.4321], ["O", 0.5626, 0.5064, 0.9062], ["O", 0.8058, 0.228, 0.7615], ["Al", 0.3424, 0.9058, 0.6893], ["O", 0.6407, 0.7999, 0.6686], ["O", 0.3466, 0.6212, 0.7723], ["O", 0.4274, 0.0852, 0.5071], ["O", 0.973, 0.8523, 0.7565], ["Al", 0.6474, 0.7659, 0.7857], ["O", 0.9934, 0.4988, 0.9387], ["Al", 0.8571, 0.8737, 0.7182], ["Al", 0.093, 0.3853, 0.9291], ["O", 0.9046, 0.7723, 0.6852], ["Ge", 0.204, 0.576, 0.7827], ["Ge", 0.941, 0.0083, 0.5284], ["O", 0.7986, 0.7368, 0.8087], ["O", 0.8976, 0.4833, 0.4468], ["O", 0.8085, 0.1378, 0.6033], ["Al", 0.4115, 0.5131, 0.8885], ["Ge", 0.1592, 0.0323, 0.6674], ["O", 0.337, 0.3714, 0.8893], ["Ge", 0.9004, 0.8503, 0.8029], ["O", 0.138, 0.6888, 0.8084], ["O", 0.3457, 0.6298, 0.9112], ["O", 0.5176, 0.7902, 0.7544], ["Al", 0.0746, 0.4548, 0.7067], ["O", 0.0751, 0.1114, 0.6368], ["Ge", 0.0977, 0.1891, 0.4818], ["Al", 0.5946, 0.8544, 0.7132], ["O", 0.5559, 0.6537, 0.9802], ["O", 0.1959, 0.181, 0.5192], ["O", 0.401, 0.7508, 0.6902], ["Ge", 0.5416, 0.3192, 0.5629], ["Al", 0.9338, 0.6696, 0.6502], ["O", 0.8469, 0.9124, 0.4412], ["Al", 0.4802, 0.9522, 0.4974], ["Al", 0.9637, 0.1662, 0.6055], ["Al", 0.3174, 0.365, 0.8352], ["O", 0.3596, 0.518, 0.6936], ["O", 0.0573, 0.3359, 0.8811], ["O", 0.0135, 0.0467, 0.4807], ["O", 0.0097, 0.0845, 0.5634], ["Al", 0.8615, 0.0297, 0.9061], ["O", 0.5231, 0.3826, 0.7712], ["O", 0.4056, 0.8693, 0.981], ["O", 0.9863, 0.3177, 0.6102], ["O", 0.0009, 0.8342, 0.8418], ["O", 0.3016, 0.6595, 0.6234], ["O", 0.5653, 0.126, 0.6441], ["O", 0.1113, 0.6165, 0.4402], ["O", 0.594, 0.8574, 0.8264], ["Al", 0.9851, 0.2257, 0.8526], ["O", 0.1783, 0.3759, 0.6693], ["O", 0.2185, 0.4652, 0.9492], ["O", 0.1499, 0.9716, 0.797], ["O", 0.7681, 0.7403, 0.4707], ["O", 0.5587, 0.2706, 0.8854], ["O", 0.8568, 0.1478, 0.8687], ["O", 0.5989, 0.407, 0.6881], ["O", 0.8507, 0.3791, 0.9896], ["O", 0.4877, 0.963, 0.7008], ["Al", 0.5725, 0.7828, 0.5403], ["O", 0.237, 0.984, 0.8653], ["Al", 0.1945, 0.6205, 0.919], ["O", 0.3074, 0.2224, 0.8217], ["Al", 0.1795, 0.7777, 0.6162], ["O", 0.3995, 0.3035, 0.5458], ["Al", 0.62, 0.6253, 0.9352], ["O", 0.3303, 0.283, 0.4611], ["O", 0.482, 0.471, 0.4723], ["Al", 0.3015, 0.751, 0.5225], ["O", 0.0462, 0.718, 0.6204], ["O", 0.0508, 0.2614, 0.9584], ["Ge", 0.7015, 0.6008, 0.4816], ["O", 0.4798, 0.9511, 0.8809], ["O", 0.5559, 0.4699, 0.5585], ["O", 0.7415, 0.9623, 0.8804], ["O", 0.759, 0.2753, 0.4679], ["O", 0.1375, 0.5553, 0.737], ["O", 0.8959, 0.8654, 0.5246], ["O", 0.6328, 0.3245, 0.609], ["Ge", 0.5054, 0.994, 0.8275], ["Al", 0.4776, 0.5299, 0.5195], ["O", 0.0867, 0.1251, 0.839], ["O", 0.6243, 0.1446, 0.9813], ["O", 0.9396, 0.5725, 0.8401], ["O", 0.796, 0.6268, 0.629], ["Al", 0.0499, 0.4538, 0.8448], ["Al", 0.7947, 0.5706, 0.8122], ["Ge", 0.3372, 0.3767, 0.6722], ["Al", 0.2502, 0.0816, 0.8196], ["Ge", 0.652, 0.3878, 0.8831], ["Al", 0.5439, 0.3247, 0.7264], ["O", 0.8224, 0.0339, 0.9548], ["O", 0.1193, 0.7529, 0.9013], ["O", 0.8434, 0.9902, 0.8049], ["O", 0.7978, 0.0583, 0.5094], ["Al", 0.4282, 0.265, 0.9143], ["O", 0.2263, 0.947, 0.9438], ["Ge", 0.7553, 0.156, 0.7189], ["O", 0.4614, 0.3277, 0.9614], ["Al", 0.6191, 0.8655, 0.8799], ["Ge", 0.4045, 0.6267, 0.6606], ["O", 0.6361, 0.6145, 0.7946]]}, "structure_after_r2scan": {"lattice_angstrom": [[11.361, 0.0, 0.0], [0.0, 11.361, 0.0], [0.0, 0.0, 33.82]], "sites_fractional": [["Ge", 0.9751, 0.9911, 0.4234], ["Ge", 0.261, 0.2377, 0.4166], ["Ge", 0.0157, 0.5159, 0.4158], ["Ge", 0.2216, 0.723, 0.4268], ["Ge", 0.5201, 0.0014, 0.4109], ["Ge", 0.7136, 0.2165, 0.4168], ["Ge", 0.5115, 0.5046, 0.4206], ["Ge", 0.774, 0.7641, 0.4144], ["Ge", 0.1347, 0.375, 0.3796], ["Ge", 0.38, 0.1183, 0.3743], ["Ge", 0.1212, 0.8712, 0.3842], ["Ge", 0.3727, 0.6286, 0.3827], ["Ge", 0.6157, 0.3677, 0.3776], ["Ge", 0.8764, 0.1305, 0.3792], ["Ge", 0.6333, 0.8693, 0.3724], ["Ge", 0.8866, 0.6262, 0.3735], ["Ge", 0.0048, 0.2542, 0.3371], ["Ge", 0.2443, 0.9947, 0.3372], ["Ge", 0.005, 0.7574, 0.3346], ["Ge", 0.2533, 0.5027, 0.337], ["Ge", 0.4977, 0.2478, 0.3336], ["Ge", 0.7574, 0.0027, 0.3348], ["Ge", 0.4968, 0.7458, 0.3361], ["Ge", 0.7476, 0.4982, 0.3369], ["Ge", 0.125, 0.125, 0.2939], ["Ge", 0.375, 0.375, 0.2939], ["Ge", 0.125, 0.625, 0.2939], ["Ge", 0.375, 0.875, 0.2939], ["Ge", 0.625, 0.125, 0.2939], ["Ge", 0.875, 0.375, 0.2939], ["Ge", 0.625, 0.625, 0.2939], ["Ge", 0.875, 0.875, 0.2939], ["Ge", 0.0, 0.0, 0.2519], ["Ge", 0.25, 0.25, 0.2519], ["Ge", 0.0, 0.5, 0.2519], ["Ge", 0.25, 0.75, 0.2519], ["Ge", 0.5, 0.0, 0.2519], ["Ge", 0.75, 0.25, 0.2519], ["Ge", 0.5, 0.5, 0.2519], ["Ge", 0.75, 0.75, 0.2519], ["Ge", 0.125, 0.375, 0.2099], ["Ge", 0.375, 0.125, 0.2099], ["Ge", 0.125, 0.875, 0.2099], ["Ge", 0.375, 0.625, 0.2099], ["Ge", 0.625, 0.375, 0.2099], ["Ge", 0.875, 0.125, 0.2099], ["Ge", 0.625, 0.875, 0.2099], ["Ge", 0.875, 0.625, 0.2099], ["Ge", 0.0, 0.25, 0.168], ["Ge", 0.25, 0.0, 0.168], ["Ge", 0.0, 0.75, 0.168], ["Ge", 0.25, 0.5, 0.168], ["Ge", 0.5, 0.25, 0.168], ["Ge", 0.75, 0.0, 0.168], ["Ge", 0.5, 0.75, 0.168], ["Ge", 0.75, 0.5, 0.168], ["Ge", 0.125, 0.125, 0.126], ["Ge", 0.375, 0.375, 0.126], ["Ge", 0.125, 0.625, 0.126], ["Ge", 0.375, 0.875, 0.126], ["Ge", 0.625, 0.125, 0.126], ["Ge", 0.875, 0.375, 0.126], ["Ge", 0.625, 0.625, 0.126], ["Ge", 0.875, 0.875, 0.126], ["Ge", 0.0011, 0.0011, 0.083], ["Ge", 0.2494, 0.2473, 0.0813], ["Ge", 0.9977, 0.5038, 0.0859], ["Ge", 0.2503, 0.7469, 0.0859], ["Ge", 0.4986, 0.0003, 0.0816], ["Ge", 0.7494, 0.2515, 0.0846], ["Ge", 0.4942, 0.5013, 0.0847], ["Ge", 0.7499, 0.7556, 0.0829], ["Ge", 0.1165, 0.3799, 0.0435], ["Ge", 0.3667, 0.1154, 0.036], ["Ge", 0.1313, 0.8711, 0.0439], ["Ge", 0.3632, 0.6172, 0.0427], ["Ge", 0.6091, 0.3675, 0.0447], ["Ge", 0.8722, 0.1264, 0.0419], ["Ge", 0.6306, 0.8808, 0.0386], ["Ge", 0.8776, 0.6282, 0.0427], ["Ge", 0.975, 0.2752, 0.003], ["Ge", 0.2745, 0.9488, 0.9936], ["Ge", 0.0253, 0.7342, 0.0033], ["Ge", 0.2152, 0.5152, 0.9976], ["Ge", 0.5086, 0.2325, 0.999], ["Ge", 0.7319, 0.0366, 0.9964], ["Ge", 0.4854, 0.7534, 0.0074], ["Ge", 0.7487, 0.4885, 0.0098], ["O", 0.0788, 0.9822, 0.7089], ["O", 0.8229, 0.4675, 0.7678], ["O", 0.3968, 0.3834, 0.6247], ["Al", 0.8751, 0.3794, 0.4854], ["O", 0.2535, 0.7715, 0.4742], ["Al", 0.2436, 0.5768, 0.5744], ["O", 0.5821, 0.1522, 0.7193], ["O", 0.5767, 0.6429, 0.5097], ["O", 0.981, 0.8232, 0.9648], ["Al", 0.0479, 0.6639, 0.8526], ["Al", 0.769, 0.8862, 0.4889], ["O", 0.5309, 0.5755, 0.6349], ["O", 0.1446, 0.6498, 0.9807], ["Al", 0.5497, 0.4135, 0.6354], ["O", 0.1454, 0.1342, 0.4301], ["Al", 0.3606, 0.7253, 0.7444], ["O", 0.9969, 0.959, 0.8976], ["O", 0.8609, 0.2869, 0.53], ["O", 0.0047, 0.2991, 0.4684], ["O", 0.2001, 0.7309, 0.5629], ["O", 0.7635, 0.4835, 0.5052], ["O", 0.7328, 0.5349, 0.9582], ["O", 0.986, 0.3199, 0.7268], ["O", 0.2996, 0.0432, 0.6764], ["Ge", 0.0648, 0.4071, 0.6229], ["O", 0.7761, 0.351, 0.9046], ["O", 0.6244, 0.8879, 0.5084], ["O", 0.677, 0.4252, 0.8345], ["O", 0.4683, 0.8986, 0.4449], ["Al", 0.7446, 0.042, 0.8378], ["Al", 0.3267, 0.979, 0.9028], ["O", 0.2528, 0.8347, 0.7325], ["O", 0.4224, 0.4586, 0.8333], ["O", 0.7088, 0.8189, 0.7427], ["O", 0.9947, 0.499, 0.6601], ["Al", 0.5489, 0.462, 0.802], ["Al", 0.3318, 0.1907, 0.507], ["O", 0.6099, 0.1966, 0.5309], ["O", 0.1792, 0.422, 0.8111], ["O", 0.7668, 0.2174, 0.6721], ["Ge", 0.6565, 0.687, 0.6292], ["O", 0.4236, 0.8226, 0.5292], ["O", 0.794, 0.9983, 0.7057], ["Al", 0.1134, 0.8945, 0.7497], ["O", 0.3707, 0.9829, 0.7993], ["O", 0.637, 0.7226, 0.9046], ["Al", 0.4641, 0.0942, 0.684], ["O", 0.6174, 0.7542, 0.5856], ["O", 0.3606, 0.1115, 0.9225], ["Ge", 0.7506, 0.1995, 0.5129], ["O", 0.9517, 0.3145, 0.8135], ["O", 0.6044, 0.0754, 0.8217], ["O", 0.339, 0.5869, 0.5327], ["O", 0.1483, 0.4654, 0.5855], ["O", 0.6213, 0.1018, 0.4347], ["Ge", 0.6853, 0.1721, 0.6305], ["O", 0.1199, 0.5315, 0.8749], ["O", 0.3928, 0.2467, 0.6969], ["Ge", 0.8861, 0.3304, 0.7652], ["Al", 0.078, 0.8608, 0.9271], ["O", 0.2118, 0.8694, 0.6468], ["Al", 0.8415, 0.4351, 0.9397], ["Al", 0.0744, 0.9524, 0.848], ["O", 0.6461, 0.5877, 0.43], ["O", 0.5551, 0.4879, 0.9037], ["O", 0.7897, 0.2091, 0.7589], ["Al", 0.3282, 0.885, 0.6872], ["O", 0.6244, 0.7768, 0.6676], ["O", 0.3312, 0.6002, 0.77], ["O", 0.4105, 0.0656, 0.5014], ["O", 0.9613, 0.8346, 0.7544], ["Al", 0.636, 0.7439, 0.7842], ["O", 0.9787, 0.4878, 0.9372], ["Al", 0.8434, 0.8542, 0.7166], ["Al", 0.0808, 0.3783, 0.9267], ["O", 0.8878, 0.7521, 0.6835], ["Ge", 0.1897, 0.5534, 0.7804], ["Ge", 0.9357, 0.9996, 0.5242], ["O", 0.7895, 0.7158, 0.806], ["O", 0.9043, 0.4896, 0.4495], ["O", 0.7961, 0.1203, 0.5999], ["Al", 0.406, 0.4938, 0.8848], ["Ge", 0.1467, 0.0137, 0.6651], ["O", 0.3278, 0.354, 0.8879], ["Ge", 0.8905, 0.8301, 0.8012], ["O", 0.122, 0.6644, 0.8064], ["O", 0.3405, 0.6144, 0.905], ["O", 0.5049, 0.7664, 0.7528], ["Al", 0.0598, 0.4313, 0.7038], ["O", 0.0615, 0.0928, 0.6347], ["Ge", 0.0908, 0.1801, 0.4775], ["Al", 0.5807, 0.8336, 0.7121], ["O", 0.5366, 0.6414, 0.9772], ["O", 0.1817, 0.1677, 0.5167], ["O", 0.3851, 0.7293, 0.6883], ["Ge", 0.5291, 0.2985, 0.5589], ["Al", 0.9201, 0.6494, 0.6487], ["O", 0.8398, 0.9055, 0.4377], ["Al", 0.4734, 0.9358, 0.4948], ["Al", 0.9513, 0.1493, 0.603], ["Al", 0.3064, 0.3435, 0.8338], ["O", 0.3457, 0.4964, 0.6912], ["O", 0.0438, 0.3181, 0.8797], ["O", 0.0091, 0.0361, 0.4767], ["O", 0.0012, 0.0709, 0.5609], ["Al", 0.851, 0.0101, 0.9053], ["O", 0.5158, 0.3653, 0.766], ["O", 0.3998, 0.8618, 0.9817], ["O", 0.973, 0.3004, 0.608], ["O", 0.9901, 0.8133, 0.8404], ["O", 0.2876, 0.6389, 0.6213], ["O", 0.5527, 0.1021, 0.6406], ["O", 0.118, 0.6122, 0.439], ["O", 0.5837, 0.8354, 0.8251], ["Al", 0.9746, 0.2055, 0.8515], ["O", 0.1642, 0.3569, 0.6658], ["O", 0.2061, 0.4625, 0.9476], ["O", 0.1384, 0.9515, 0.7957], ["O", 0.7632, 0.7335, 0.4681], ["O", 0.5492, 0.2506, 0.8845], ["O", 0.8463, 0.1277, 0.8676], ["O", 0.585, 0.385, 0.6826], ["O", 0.8438, 0.3674, 0.9897], ["O", 0.4741, 0.9416, 0.6988], ["Al", 0.5693, 0.7733, 0.5391], ["O", 0.2269, 0.9626, 0.8645], ["Al", 0.1917, 0.6032, 0.9147], ["O", 0.2978, 0.2005, 0.821], ["Al", 0.166, 0.757, 0.6144], ["O", 0.3858, 0.2681, 0.5482], ["Al", 0.6083, 0.6069, 0.9341], ["O", 0.32, 0.2754, 0.462], ["O", 0.476, 0.4656, 0.4689], ["Al", 0.2951, 0.7404, 0.5216], ["O", 0.0329, 0.6976, 0.6191], ["O", 0.0434, 0.2559, 0.9577], ["Ge", 0.6993, 0.593, 0.4795], ["O", 0.4693, 0.9299, 0.8797], ["O", 0.5394, 0.4495, 0.5544], ["O", 0.7305, 0.9428, 0.8798], ["O", 0.7568, 0.2729, 0.4642], ["O", 0.1224, 0.5289, 0.7352], ["O", 0.8899, 0.8572, 0.5205], ["O", 0.6175, 0.302, 0.6048], ["Ge", 0.4944, 0.9715, 0.8263], ["Al", 0.4725, 0.5233, 0.516], ["O", 0.0771, 0.1052, 0.8385], ["O", 0.62, 0.1356, 0.9814], ["O", 0.9273, 0.5509, 0.8388], ["O", 0.7828, 0.6056, 0.6274], ["Al", 0.038, 0.4325, 0.8425], ["Al", 0.7851, 0.5498, 0.81], ["Ge", 0.323, 0.3569, 0.6688], ["Al", 0.2398, 0.06, 0.8186], ["Ge", 0.6432, 0.3672, 0.8814], ["Al", 0.5314, 0.305, 0.7214], ["O", 0.8151, 0.0218, 0.9541], ["O", 0.1111, 0.7334, 0.8997], ["O", 0.8339, 0.9697, 0.8044], ["O", 0.7937, 0.0515, 0.5045], ["Al", 0.4186, 0.2467, 0.9132], ["O", 0.2173, 0.9281, 0.9434], ["Ge", 0.7416, 0.1364, 0.7159], ["O", 0.4521, 0.3116, 0.9599], ["Al", 0.6091, 0.8444, 0.8787], ["Ge", 0.391, 0.6055, 0.6584], ["O", 0.6269, 0.5922, 0.7936]]}, "definitions": "The barrier for holes is the channel's valence edge less the insulator's, and that for electrons is the insulator's conduction edge less the channel's. By our own rule, the glass's valence edge passes over one filled level for every 20 anions, which in oxides usually puts it 0.2 to 0.7 eV under the highest, and with nitrogen can put it further. Its conduction edge passes over up to as many empty levels that are spread over fewer than ten atoms.", "run_times": ["r²SCAN and HSE06 on the channel's crystal in our DFT code (8 atoms): 44 s on 16 vCPUs (Intel Xeon).", "melt, quench and vibrations of the glass with PET-MAD, 6 runs (122 atoms): 4,022 to 5,899 s each on 4 vCPUs (AMD EPYC).", "r²SCAN relaxation of the glass in our DFT code, 5 runs (122 atoms): 102 to 635 s each on 16 vCPUs (AMD EPYC, Intel Xeon).", "levels of the glass in our DFT code, once with HSE06 and twice with dielectric-dependent PBE0, 5 runs (122 atoms): 272 to 422 s each on 16 vCPUs (AMD EPYC).", "r²SCAN relaxation of the glass in our DFT code, with no result: 557 s on 16 vCPUs (Intel Xeon).", "melt and quench of the insulator on the channel with PET-MAD, 10 runs (255 atoms): 673 to 1,696 s each on 16 vCPUs (AMD EPYC, Intel Xeon).", "r²SCAN relaxation of the stack in our DFT code, 10 runs (255 atoms): 208 to 568 s each on 16 vCPUs (AMD EPYC, Intel Xeon)."]}